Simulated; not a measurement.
{"formula": "ScInWO6", "space_group": "P-31c", "property": "effective masses", "method": {"name": "r²SCAN without spin–orbit coupling or phonons, as the bare bands' conductivity masses, averaged over each edge's carriers at 300 K", "program": "The DFT code and BoltzTraP2 26.3.1", "known_error": "We have no test on bands as narrow as its holes', whose masses depend strongly on the functional, and whose real carriers often hop as small polarons, while in our tests the electrons' masses of 12 semiconductors were 8% off HSE06's."}, "notes": ["A carrier's mass is the harmonic mean over directions.", "The distance to the next band is the least at one k-point, among the states within 0.1 eV of the edge.", "Spin–orbit coupling on its heavy atoms can change the masses markedly.", "Coordinates of k are in the reciprocal axes of the conventional cell.", "The remaining notes are on the crystal's structure and ground state.", "In a wide-gap oxide of Ti, V, Nb, Ta, Mo or W, the gap in r²SCAN is typically 0 to 15% below the measured edge of absorption, by our tests."], "structure": {"cell": {"a": 5.224, "c": 9.086}, "sites": [["Sc", "2c", "1/3", "2/3", 0.25], ["In", "2b", 0, 0, 0], ["W", "2d", "2/3", "1/3", 0.25], ["O", "12i", 0.0254, 0.3614, 0.6338]], "relaxed_in": "r²SCAN", "starting_structure": "a calculated one from the Alexandria database"}, "values": {"electron_mass_mₑ": 1.2, "electron_masses_by_direction_mₑ": {"in the ab plane": 1.2, "along c": 1.3}, "electron_density_of_states_mass_mₑ": 1.9, "effective_density_of_conduction_states_at_300_K_per_cm3": 6.4e+19, "conduction_bottom_at": "near k = (0.33, 0.33, 0.39)", "distance_to_the_next_conduction_band_eV": 0.42, "hole_mass_mₑ": 3.8, "hole_masses_by_direction_mₑ": {"in the ab plane": 9.2, "along c": 1.8}, "hole_density_of_states_mass_mₑ": 15, "effective_density_of_valence_states_at_300_K_per_cm3": 1.5e+21, "valence_top_at": "near k = (0.14, 0, 0)", "distance_to_the_next_valence_band_eV": 0.0}, "ground_state": {"method": "r²SCAN", "program": "dft", "energy_above_hull_meV_per_atom": 34, "magnetic_order": "none"}, "run_times": {"this_property": ["r²SCAN single point with band energies, 2 runs (18 atoms, 48 k-points): 8 s (bands at 2 k-points) and 14 s (bands at 40 k-points) on 4 vCPUs (AMD EPYC).", "r²SCAN single point with band energies, 4 runs (18 atoms, 48 k-points): from 15 s (bands at 320 k-points) to 44 s (bands at 257 k-points) on 16 vCPUs, summing to 97 s.", "BoltzTraP2, band interpolation and Boltzmann transport (18 atoms, 7 bands, 519 irreducible k-points): 8 s on 4 vCPUs (Intel Xeon).", "Together these used 28 vCPU-minutes."]}}